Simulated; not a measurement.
{"formula": "MnIr3", "space_group": "I4/mmm", "property": "orbital make-up of the electronic states", "method": {"name": "r²SCAN, with Löwdin's projections of the states", "program": "our DFT code", "known_error": "In our tests on 61 crystals, our DFT code and VASP agreed within 0.05 eV on a centre and 1 point on a share nine times in ten, but another choice of orbitals often changes a share by 10 to 60% of itself, and typically moves a centre by 0.1 eV, or by 0.3 for an early metal's d and 0.7 for a metal's p."}, "notes": ["Our DFT code projects the states on free atoms' orbitals, made orthogonal by Löwdin's method, and our own script averages over energy, so counts and shares are approximate.", "A shell's centre is the mean energy of the middle 80% of its filled states, over all its element's atoms, and its marks are the means around their 10% and 90% points. Its count includes its share of the bonds, so a formally empty shell has one too.", "Energies are from the Fermi level, and states are counted down to −12 eV. A shell may have gaps between its marks, so its centre is a mean and needn't be a level. Weight in a distant band can pull a mark far out, and the centre too.", "Densities of states are of both spins, and are converged to about 5%, except beside narrow peaks and in dips. Those at the Fermi level are averaged over about 0.1 eV, so beside a steep edge they take in its tail.", "The rest of the states lies in shells that aren't named, such as most elements' outer s, or in no orbital, as between the atoms. Most metals' empty p shells aren't projected on, so their neighbours' counts and shares take in part of that weight.", "These states are calculated without spin–orbit coupling, which would split Ir 5d.", "The remaining notes are on the crystal's structure and ground state.", "r²SCAN can give a metal moments that are too large, or that the real one lacks, and can choose the wrong order."], "caution": "The crystal's structure or ground state is in some doubt; see the notes after the results.", "structure": {"cell": {"a": 3.817, "c": 7.659}, "sites": [["Mn", "2a", 0, 0, 0], ["Ir", "2b", 0, 0, 0.5], ["Ir", "4d", 0, 0.5, 0.25]], "relaxed_in": "r²SCAN", "starting_structure": "a calculated one from the Alexandria database"}, "values": {"filled_shells": {"Mn 3d": {"electrons_per_atom": 5.6, "centre_eV": -3.03, "lower_mark_eV": -5.7, "upper_mark_eV": -1.0}, "Ir 5d": {"electrons_per_atom": 7.9, "centre_eV": -3.68, "lower_mark_eV": -6.4, "upper_mark_eV": -0.9}}, "states_at_the_fermi_level_per_eV_per_atom": 0.88, "mean_states_per_eV_per_atom_in_ranges_from_the_fermi_level": {"−1.5 to 0 eV": 0.94, "−0.3 to 0 eV": 0.82, "0 to 0.3 eV": 0.79, "0 to 1.5 eV": 0.81}, "shares_at_the_fermi_level_percent": {"Ir 5d": 74, "Mn 3d": 18, "the rest": 8}, "states_at_the_fermi_level_per_eV_per_atom_of_its_element": {"Mn 3d": 0.62, "Ir 5d": 0.87}}, "ground_state": {"method": "r²SCAN", "program": "our DFT code", "energy_above_hull_meV_per_atom": 16, "magnetic_order": "antiferromagnetic"}, "notes_on_the_results": {"notes": ["Within 1.5 eV of the Fermi level the density of states, per eV and atom and averaged over about 0.1 eV, is highest (1.32) at the lower end of that range. Within 1.5 eV of the Fermi level it is lowest (0.48) at +1.40 eV.", "The remaining notes are on the crystal's structure and ground state.", "Learned potentials relaxed some other structures of this formula and put them higher, and DFT didn't calculate them, so one may still be lower."]}, "run_times": {"this_property": ["Our DFT code, r²SCAN single point with density of states (8 atoms, 405 k-points, 2,601-point k-mesh for the density of states, spin-polarised): 17 s on 16 vCPUs (AMD EPYC)."]}}